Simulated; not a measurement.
{"formula": "Sc6Zn2CO", "space_group": "Fm-3m", "property": "orbital make-up of the electronic states", "method": {"name": "r²SCAN, with Löwdin's projections of the states", "program": "our DFT code", "known_error": "In our tests on 61 crystals, our DFT code and VASP agreed within 0.05 eV on a centre and 1 point on a share nine times in ten, but another choice of orbitals often changes a share by 10 to 60% of itself, and typically moves a centre by 0.1 eV, or by 0.3 for an early metal's d and 0.7 for a metal's p."}, "notes": ["Our DFT code projects the states on free atoms' orbitals, made orthogonal by Löwdin's method, and our own script averages over energy, so counts and shares are approximate.", "A shell's centre is the mean energy of the middle 80% of its filled states, over all its element's atoms, and its marks are the means around their 10% and 90% points. Its count includes its share of the bonds, so a formally empty shell has one too.", "What a shell has below the lowest energy that is counted, as in the 2s bands of N, O and F, is left out, so its count can be short.", "In our tests against measurement (in arXiv:1505.05245 and arXiv:2007.11150), r²SCAN put the d states of Zn and Cd 1.6 to 3.2 eV too high.", "Energies are from the Fermi level, and states are counted down to −12 eV, or −17 for Zn 3d. A shell may have gaps between its marks, so its centre is a mean and needn't be a level. Weight in a distant band can pull a mark far out, and the centre too.", "Densities of states are of both spins, and are converged to about 5%, except beside narrow peaks and in dips. Those at the Fermi level are averaged over about 0.1 eV, so beside a steep edge they take in its tail.", "The rest of the states lies in shells that aren't named, such as most elements' outer s, or in no orbital, as between the atoms. Most metals' empty p shells aren't projected on, so their neighbours' counts and shares take in part of that weight.", "The d shell of Sc is wide enough to take in part of the neighbours' states, so its weight in the filled states and at the Fermi level can be too high."], "values": {"filled_shells": {"Sc 3d": {"electrons_per_atom": 1.9, "centre_eV": -1.47, "lower_mark_eV": -5.7, "upper_mark_eV": -0.1}, "Zn 3d": {"electrons_per_atom": 9.9, "centre_eV": -6.33, "lower_mark_eV": -6.4, "upper_mark_eV": -6.3}, "C 2p": {"electrons_per_atom": 3.5, "centre_eV": -2.76, "lower_mark_eV": -3.4, "upper_mark_eV": -2.0}, "O 2p": {"electrons_per_atom": 5.0, "centre_eV": -6.54, "lower_mark_eV": -6.7, "upper_mark_eV": -5.4}}, "states_at_the_fermi_level_per_eV_per_atom": 0.24, "mean_states_per_eV_per_atom_in_ranges_from_the_fermi_level": {"−1.5 to 0 eV": 0.73, "−0.3 to 0 eV": 1.41, "0 to 0.3 eV": 0.19, "0 to 1.5 eV": 0.46}, "shares_at_the_fermi_level_percent": {"Sc 3d": 87, "Zn 3d": 1, "C 2p": 1, "the rest": 12}, "states_at_the_fermi_level_per_eV_per_atom_of_its_element": {"Sc 3d": 0.35, "Zn 3d": 0.007, "C 2p": 0.012, "O 2p": 0.003}}, "structure": {"cell": {"a": 8.839}, "sites": [["Sc", "24e", 0.2488, 0, 0], ["Zn", "8c", 0.25, 0.25, 0.25], ["C", "4a", 0, 0, 0], ["O", "4b", 0.5, 0.5, 0.5]], "relaxed_in": "r²SCAN", "starting_structure": "a calculated one from the Alexandria database"}, "ground_state": {"method": "r²SCAN", "program": "our DFT code", "energy_above_hull_meV_per_atom": 0, "magnetic_order": "none"}, "notes_on_the_results": {"notes": ["Within 1.5 eV of the Fermi level the density of states, per eV and atom and averaged over about 0.1 eV, is highest (1.82) at −0.20 eV. It stays above half of that from −0.33 to −0.08 eV. Within 1.5 eV of the Fermi level it is lowest (0.17) at +0.10 eV."]}, "run_times": {"this_property": ["Our DFT code, r²SCAN single point with density of states (10 atoms, 7×7×7 k-mesh, 13×13×13 k-mesh for the density of states): 23 s on 4 vCPUs (AMD EPYC)."]}}